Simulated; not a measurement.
{"molecule": "FeCpCl(CO)2", "what": "The cross section and rate for the ionisation of dicarbonylchloro(cyclopentadienyl)iron by electrons, with its polarisability, in the gas", "formula": "C7H5ClFeO2", "ligands": {"Cp": "cyclopentadienyl", "CO": "carbonyl"}, "about": "Each species is calculated as one molecule in vacuum, in its lowest form found. Molecules are chosen to fill series, and some have never been made.", "series": ["The ions of MCpCl(CO)2, in the gas", "The ions of FeCp(CO)2X, in the gas", "The ions of FeCpCl(CO)ₙ, in the gas"], "method": {"structure": "The lowest form found of the neutral, a singlet, from starts that the learned potential OrbMol-v2 proposed. It was relaxed in ωB97X-D3(BJ), in PySCF.", "cross_section": "The binary-encounter-Bethe (BEB) model of Kim and Rudd (Phys. Rev. A 50, 3954), a formula with no fitted constant, on the binding and kinetic energies of Hartree–Fock orbitals from PySCF 2.15.1. Those are in def2-TZVP. The level with the largest share (45%) of the orbital that ωB97X-D3(BJ)'s ion lacks is moved to ωB97M-V's vertical ionisation energy, as is any that lies above that, and the others keep Hartree–Fock's energies, which are often too deep. The rates depend strongly on those levels, so they're rougher than the peak. It's the total over all the ions that a collision gives, but leaves out excitation followed by autoionisation. Orbitals of like energies are listed together. Atoms beyond Ne have that basis uncontracted, and SBKJC core potentials, after Huo and Kim (Chem. Phys. Lett. 319, 576). Ionisation from those cores is left out.", "on_G₀W₀'s_levels": "The same sum, on ωB97X-D3(BJ)'s orbitals in that basis, with their binding energies from PySCF's G₀W₀ (density-fitted, by analytic continuation), and with no level moved. Each estimates a band of the photoelectron spectrum, without spin–orbit coupling, though beyond about 20 eV a real band often breaks up into satellites. Levels that DFT puts deeper than 40 eV only keep DFT's energies, and are marked so. A level's make-up is Löwdin's, in the free atoms' orbitals.", "dipole_and_polarisability": "ωB97M-V without its VV10 term, in PySCF, with all electrons in x2c-TZVPPall and diffuse functions. The polarisability is the electronic part alone, from the dipole in small static fields."}, "checks_against_measurements": ["On 1 measured peak cross section of a transition metal's compound, BEB on Hartree–Fock's levels is off by 0.30 Å² (2.0%), but that is too few to judge. BEB on G₀W₀'s levels is off by 9.7%.", "The rates, and the cross sections away from the peak, aren't checked.", "On 23 measured first photoelectron bands of transition metals' compounds (mostly closed shells), G₀W₀ is off by a mean of 0.25 eV (2.6%) and at most 0.7 eV, which passes the limit of 5% that was set beforehand. Their deeper levels aren't checked.", "On 16 measured polarisabilities (of hydrides, halides, three metallocenes and OsO4), ωB97M-V is off by a mean of 0.31 Å³ (3.6%), which passes the limit of 6% that was set beforehand, as do its trends. It had no case like this one, so this counts as unchecked."], "vertical_ionisation_energy_eV": {"ωB97M-V": 7.94, "PBE0-D3(BJ)": 7.8, "r²SCAN-D4": 7.81, "B2GP-PLYP-D3(BJ)": 7.82}, "Hartree–Fock_orbitals_[binding_eV,kinetic_eV,electrons]": [[9.7, 36.7, 2], [9.7, 44.7, 2], [10.6, 38.4, 2], [10.7, 31.2, 2], [11.6, 29.4, 2], [13.6, 139.8, 2], [14.3, 134.4, 2, "moved to the ionisation energy"], [14.7, 105.2, 2], [15.1, 46.3, 4], [15.3, 92.0, 2], [15.9, 51.6, 2], [16.0, 40.9, 2], [17.6, 56.8, 2], [18.3, 55.1, 8], [19.5, 48.8, 2], [20.2, 34.3, 2], [20.9, 37.7, 4], [22.8, 68.3, 4], [26.9, 41.5, 2], [27.0, 24.2, 2], [27.2, 32.9, 2], [32.9, 38.6, 2], [41.9, 78.0, 4], [75.1, 104.0, 6], [115.5, 56.4, 2], [307.5, 436.0, 14], [563.0, 794.5, 4]], "BEB_cross_section_Å²": {"8 eV": 0.00416, "10 eV": 0.225, "12 eV": 1.21, "15 eV": 3.08, "20 eV": 6.65, "30 eV": 13.0, "50 eV": 19.1, "70 eV": 20.9, "100 eV": 21.0, "200 eV": 17.6, "500 eV": 10.9, "1000 eV": 6.76}, "its_peak": {"eV": 86, "Å²": 21.2}, "BEB_rate_coefficient_for_Maxwellian_electrons_m³_per_s": {"kT = 2 eV": {"value": 6e-16, "with_the_methods'_highest_and_lowest_ionisation_energies": [6e-16, 6.2e-16]}, "kT = 3 eV": {"value": 4.3e-15, "with_the_methods'_highest_and_lowest_ionisation_energies": [4.3e-15, 4.4e-15]}, "kT = 5 eV": {"value": 2.6e-14, "with_the_methods'_highest_and_lowest_ionisation_energies": [2.6e-14, 2.6e-14]}, "kT = 10 eV": {"value": 1.3e-13, "with_the_methods'_highest_and_lowest_ionisation_energies": [1.3e-13, 1.3e-13]}}, "on_G₀W₀'s_levels": {"G₀W₀_levels_[binding_eV,kinetic_eV,electrons,make-up]": [[8.3, 84.5, 2, "53% Cl 3p, 31% Fe 3d"], [8.9, 63.5, 2, "74% Cl 3p"], [9.0, 100.4, 2, "45% Fe 3d, 37% C 2p"], [10.1, 105.9, 2, "52% Fe 3d, 29% C 2p"], [10.2, 91.2, 2, "41% Fe 3d, 30% Cl 3p"], [10.3, 48.9, 2, "46% C 2p, 33% Cl 3p"], [10.4, 80.9, 2, "44% Cl 3p, 39% Fe 3d"], [10.5, 91.7, 2, "45% Fe 3d, 28% C 2p"], [13.9, 38.2, 4, "75% C 2p"], [14.0, 37.9, 2, "77% C 2p"], [14.7, 38.3, 4, "66% C 2p, 24% H 1s"], [15.2, 64.1, 2, "26% C 2p, 26% O 2p"], [16.2, 54.4, 8, "61% O 2p, 31% C 2p"], [16.5, 51.3, 2, "35% O 2p, 33% C 2p"], [18.4, 29.4, 2, "53% C 2p, 28% H 1s"], [18.8, 38.8, 2, "48% C 2p, 25% C 2s"], [19.0, 55.0, 4, "27% O 2p, 25% C 2p"], [19.4, 61.7, 2, "35% O 2p, 26% C 2s"], [22.7, 17.2, 2, "86% Cl 3s"], [23.5, 42.1, 4, "54% C 2s, 29% C 2p"], [28.0, 39.3, 2, "62% C 2s, 26% C 2p"], [35.2, 79.0, 4, "57% O 2s"], [64.1, 103.6, 6, "99% Fe 3p", "DFT's"], [99.4, 56.1, 2, "95% Fe 3s", "DFT's"], [281.6, 435.4, 14, "99% C 1s", "DFT's"], [525.6, 793.7, 4, "100% O 1s", "DFT's"]], "BEB_cross_section_Å²": {"10 eV": 0.376, "12 eV": 1.53, "15 eV": 3.5, "20 eV": 7.89, "30 eV": 15.2, "50 eV": 22.0, "70 eV": 24.0, "100 eV": 24.2, "200 eV": 20.3, "500 eV": 12.5, "1000 eV": 7.73}, "its_peak": {"eV": 86, "Å²": 24.3}, "BEB_rate_coefficient_for_Maxwellian_electrons_m³_per_s": {"kT = 2 eV": 7.4e-16, "kT = 3 eV": 5.2e-15, "kT = 5 eV": 3.1e-14, "kT = 10 eV": 1.6e-13}, "agreement": "Its first level, at 8.28 eV, is 4% above ωB97M-V's vertical ionisation energy. Its peak is 15% above that on Hartree–Fock's levels, and its rate at kT = 3 eV is 20% above theirs."}, "in_ωB97M-V": {"dipole_moment_D": 5.27, "mean_polarisability_Å³": 17.7}, "atoms_in_ωB97X-D3(BJ)_Å": "Fe 0.000 0.000 0.000; C -0.152 2.029 0.458; C 1.132 1.552 0.812; C 0.969 0.510 1.789; C -0.421 0.374 2.037; C -1.126 1.288 1.213; H -0.364 2.811 -0.271; H 2.079 1.904 0.401; H 1.763 -0.068 2.257; H -0.877 -0.387 2.668; H -2.208 1.406 1.166; Cl -0.833 -2.090 0.263; C -1.019 0.131 -1.482; O -1.693 0.222 -2.393; C 1.414 -0.757 -0.825; O 2.321 -1.242 -1.308", "run_times": ["ωB97X-D3(BJ) relaxations of a neutral species, with its vibrations, and its single points in four functionals and with spin–orbit coupling, and its ions at that structure, its Hartree–Fock orbitals and its dipole in small fields, in PySCF (16 atoms): 1,937 s on 8 vCPUs (AMD EPYC).", "ωB97X-D3(BJ) single points of a neutral and its cation, with the neutral's Hartree–Fock orbitals and G0W0 levels, in PySCF (16 atoms): 455 s on 8 vCPUs (AMD EPYC)."]}